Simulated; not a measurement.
{"step": "cyclo[CCHCHCHCHCH]* → cyclo[CCCHCHCHCH]* + H*", "face": "Al₃Ti(110)", "about": "Part of a network of reactions for the thermal atomic layer deposition of Al3Ti on itself. The slab was cut from the crystal at rev-vdW-DF2's lattice (a = 3.833, c = 8.610 Å), and is 8.1 Å thick, with its lowest 57% of atoms held and Al outermost. In rev-vdW-DF2 it had the lowest surface energy of 23 endings of 9 low-index faces that aren't polar, each in its smallest cell, at chemical potentials midway between those of the film's equilibria with its two neighbouring solids. In rev-vdW-DF2's tests of this slab with Cl, CO and an adatom, a finer k-mesh than the energies' moved an energy of adsorption by up to 0.03 eV (1.9%), a wider cell (where the site was the same) by 0.007 eV (0.5%), and more held layers by 0.07 eV (4.5%), where the percentages are of those energies' mean size.", "method": "Plane-wave PAW DFT in our DFT code. rev-vdW-DF2 made the structures and vibrations, from starts that learned potentials proposed, and r²SCAN+rVV10, optB88-vdW and RPBE are single points on those structures. optB88-vdW is close kin to rev-vdW-DF2, so their agreement shows little, and RPBE has no dispersion, so it binds large fragments too weakly. A star marks what is adsorbed. Each fragment is alone in its cell on a clean face, where a film that grows is crowded and rough. Energies are electronic, with no zero-point energy unless they say so. The slab is Al66Ti18, with its lowest 48 atoms held, in a cell of 1.40 nm² by 27.5 Å, with a dipole correction. Its k-mesh is 2×2 shifted for structures and 3×3 shifted for energies, which are extrapolated from a Gaussian smearing of 0.2 eV. Each energy had a search for lower electronic states. rev-vdW-DF2's also tested for a magnet, and the other methods have spin only where it found one. Wavenumbers are with the slab held still, so by the reduced mass the stretch of a bond to one of its atoms is too low, by up to about half where that atom is much the lighter. Reactants and products are each at their lowest found, and apart, from runs that aren't among those timed here. Atoms count as bonded within 1.22 times the sum of their covalent radii plus 0.1 Å, and hollows of different stacking aren't told apart.", "search": "The learned potential PET-MAD began 18 scans and 40 guesses with the bonds half made, and refined the lowest, which it also tried at 24 other places. Another learned potential climbed from 32 copies of the lowest tops. DFT tried 3 of the lowest paths, and a lower one may exist. Moves between sites and conformers are taken to be faster than the step. One calculator jumped between all these structures, which is the likely cause of any warning on its trajectory's energy.", "known_errors": ["Against 15 barriers of small molecules on Ru, Rh, Ir and NiAl, derived from measurements (three are those of functionals that match molecular beams, one of them RPBE), the mean absolute error was 0.41 eV (46% of the mean size) in rev-vdW-DF2, 0.50 (55%) in r²SCAN+rVV10, 0.35 (39%) in optB88-vdW and 0.16 (18%) in RPBE. On average rev-vdW-DF2 put the 7 from the gas 0.56 eV (77%) too low, the 5 splittings on the surface 0.29 eV (31%) too low and the 3 recombinations 0.28 eV (22%) too high. In rev-vdW-DF2, 29 differences between them of over 0.2 eV (0.87 on average) were 58% off, and 86% had the right sign. So rev-vdW-DF2 missed our pass mark (0.2 eV and 25%, with differences under 50% off and 85% right in sign). RPBE met it. Trends between faces are barely tested. No measured case had a halogen, a precursor or a large ligand, or was on Mo or a silicide.", "A random 162 steps were searched again on PET-MAD alone, about three times as hard and from another seed. In rev-vdW-DF2 its top was over 0.1 eV lower (about 14% of a typical barrier) in 24, and that much higher in 11. Only 10 of the lower ones were converged saddles that lead to the products, and those were at most 0.5 eV lower.", "As a test of the program alone, VASP made r²SCAN+rVV10 single points on the same structures for 1099 steps of smaller fragments without spin. Its barriers differed from our DFT code's by a mean 0.004 eV (0.6% of their mean size), and by at most 0.03."], "outcome": "The top is a saddle that was converged on DFT's forces, with a negative curvature along its mode. DFT relaxations from its two sides gave the structures before and after it. Those could stop at 0.05 eV/Å, so either may be a shelf and no true minimum.", "top_above_the_reactants_eV": {"rev-vdW-DF2": 0.84, "r²SCAN+rVV10": 0.91, "optB88-vdW": 0.9, "RPBE": 1.17, "range": "0.33 eV, 35% of their mean size (0.07 eV without RPBE)"}, "reaction_energy_eV": {"rev-vdW-DF2": 0.24, "r²SCAN+rVV10": 0.33, "optB88-vdW": 0.24, "RPBE": 0.74, "range": "0.50 eV, 129% of their mean size (0.09 eV without RPBE)", "signs": "agree"}, "rates": {"about": "By transition-state theory, at kT/h over the highest in free energy of the top and the two sides, with no tunnelling, diffusion or count of equivalent paths. Where two fragments meet, a constant is per site, and is to be multiplied by both coverages. The adsorbate's atoms vibrate harmonically on a rigid slab, with imaginary modes and those under 50 cm⁻¹ raised to that, which understates the entropy of what is loosely bound.", "°C": [200, 300, 400], "forward": {"rev-vdW-DF2_zero_point_change_to_the_top_eV": -0.21, "rev-vdW-DF2_prefactor_over_the_top_at_300_°C_per_s": "2.4e+12", "log10_rate_constant_per_s": {"rev-vdW-DF2": [5.6, 6.8, 7.7], "r²SCAN+rVV10": [4.8, 6.2, 7.2], "optB88-vdW": [4.9, 6.3, 7.2], "RPBE": [2.0, 3.9, 5.2], "range": [3.6, 2.9, 2.5], "range_without_RPBE": [0.8, 0.6, 0.5]}}, "backward": {"rev-vdW-DF2_zero_point_change_to_the_top_eV": -0.06, "rev-vdW-DF2_prefactor_over_the_top_at_300_°C_per_s": "1.3e+13", "log10_rate_constant_per_s": {"rev-vdW-DF2": [7.2, 8.3, 9.1], "r²SCAN+rVV10": [7.5, 8.5, 9.2], "optB88-vdW": [6.5, 7.7, 8.6], "RPBE": [9.0, 9.8, 10.3], "range": [2.5, 2.1, 1.7], "range_without_RPBE": [1.0, 0.8, 0.6]}}}, "in_rev-vdW-DF2": {"apart": {"cyclo[CCHCHCHCHCH]*": "C to 2 Al", "cyclo[CCCHCHCHCH]*": "C to 1 Al (×2)", "H*": "H to 2 Al and 1 Ti"}, "along_the_path": {"before": {"eV_against_the_top_on_the_structures_mesh": -0.86, "parting_C2–H3_Å": 1.09, "bonded": "C to 2 Al"}, "top": {"eV_against_the_top_on_the_structures_mesh": 0.0, "parting_C2–H3_Å": 1.63, "bonded": "C to 2 Al; C to 1 Al and 1 Ti; H to 1 Al and 1 Ti"}, "after": {"eV_against_the_top_on_the_structures_mesh": -0.58, "parting_C2–H3_Å": 3.13, "bonded": "C to 1 Al (×2); H to 2 Al and 1 Ti"}}, "at_the_top": {"bonds_to_the_slab_Å": {"C1–Al(s)": [1.98, 2.24], "C2–Al(s)": [2.15], "C2–Ti(s)": [2.42], "H3–Ti(s)": [1.84], "H3–Al(s)": [1.96]}, "own_bonds_Å": {"C1–C2": 1.45, "C2–C4": 1.43, "C4–C6": 1.39, "C6–C8": 1.41, "C1–C10": 1.42, "C8–C10": 1.38}, "bader_charge_e": -1.96, "bader_charges_e": {"C1": -0.89, "C2": -0.59, "C4": -0.04, "C6": -0.02, "C8": -0.02, "C10": -0.02}, "work_function_eV": {"clean": 4.3, "with_it": 3.96}, "d_band_centre_of_the_bonded_atoms_when_clean_eV": 1.23, "largest_move_of_a_slab_atom_Å": 0.33, "wavenumbers_cm-1": "777i 62 85 102 205 219 247 383 445 540 597 637 695 716 832 924 929 963 995 1024 1093 1151 1193 1251 1368 1383 1401 1497 1545 2978 3048 3074 3094", "structure_Å": "C1 0.00 0.00 1.53; C2 0.66 1.24 1.18; H3 -0.33 2.38 0.57; C4 1.44 1.85 2.21; H5 1.99 2.77 2.00; C6 1.53 1.31 3.48; H7 2.14 1.82 4.23; C8 0.87 0.11 3.80; H9 0.97 -0.31 4.81; C10 0.13 -0.54 2.84; H11 -0.38 -1.49 3.07; Al(s) -1.28 -0.49 0.10; Al(s) 1.62 -0.29 0.01; Ti(s) 0.30 1.95 -1.11; Al(s) -1.07 4.10 -0.02"}}, "run_times": ["a search for a fragment's poses with the learned potential PET-MAD (95 atoms): 756 s on 16 vCPUs (AMD EPYC).", "a search for a step's saddles with the learned potential PET-MAD (95 atoms): 657 s on 16 vCPUs (AMD EPYC).", "rev-vdW-DF2 search for a saddle and its ends in our DFT code, with the learned potential PET-MAD choosing the steps (95 atoms): 1,098 s on 16 vCPUs (AMD EPYC).", "rev-vdW-DF2 relaxation of a slab in our DFT code (84 atoms): 22 s on 16 vCPUs (AMD EPYC).", "rev-vdW-DF2 single point on a slab in our DFT code, with a search for lower electronic states, 3 runs (84 to 95 atoms): 15 to 276 s each on 16 vCPUs (AMD EPYC).", "r²SCAN+rVV10 single point on a slab in our DFT code, with a search for lower electronic states, 2 runs (84 to 95 atoms): 85 to 110 s each on 16 vCPUs (AMD EPYC).", "optB88-vdW single point on a slab in our DFT code, with a search for lower electronic states, 2 runs (84 to 95 atoms): 29 to 51 s each on 16 vCPUs (AMD EPYC).", "RPBE single point on a slab in our DFT code, with a search for lower electronic states, 2 runs (84 to 95 atoms): 21 to 32 s each on 16 vCPUs (AMD EPYC).", "searches for saddles and their ends with a learned potential, and not DFT (95 atoms): 10 s on one shared H100.", "rev-vdW-DF2 force constants of an adsorbate by finite differences in our DFT code, 2 runs (95 atoms): 450 to 981 s each on 16 vCPUs (AMD EPYC, Intel Xeon)."]}